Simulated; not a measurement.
{"material": "Cd(0001) on CeO₂(111) (fluorite structure)", "family": "metal films on oxides and halides", "design": {"metal": "Cd(0001)", "substrate": "CeO2(111)"}, "interface": "Cd(0001) on CeO₂(111) (fluorite structure)", "metal_structure": "hcp", "model": "A clean film on a clean face, at 0 K. It is strained to a common cell with at least six of its atoms to a layer, and never to a smaller one or a multiple of that, even where the two lattices match, so it usually meets the face at many different sites. The work of adhesion is the work to part them, or twice the metal's surface energy if that is less. The contact angle follows from it by the Young–Dupré equation.", "method": "r²SCAN+rVV10 with PAW at 450 eV, in the DFT code. The learned potential PET-MAD searched for the face's reconstruction and the film's placing, and DFT relaxed the lowest that it found, with the ceramic's lower half held and the film's outer layers rigid. There is no dipole correction. Each material's crystal and surface energy, and an insulator's band edges, were calculated once beforehand, and aren't among this design's timed runs.", "check_against_measurements": {"summary": "The work of adhesion was compared with published wetting, mostly read at second hand (Harding 1970, Ogino 1973, Li 1992, Gladkikh 2015, and others). Nearly all is of liquid drops, whose works were divided by 0.78, the median ratio of the liquids' measured tensions to the calculated surface energies. On 46 pairs, changes were 0.73 J/m² off, against 0.84 for predicting none, but changes of substrate alone were no better than predicting none, and Fe, Co and Ni on silica came out about 1 J/m² too low. So the least change is supported only for a change of metal. A single contact angle, fitted to all pairs, does better, at 0.60. Pairs that reacted in the laboratory were left out, though some are allowed here, such as Ti on MgO. The angle was not scored, and the height and the barrier are unchecked. Three pairs that were found later, on Y₂O₃ and BaTiO₃, were missed by 0.4 to 0.6 J/m², and leave those figures nearly as they are. Only 16 of the listed crystals were compared, so the rest are unchecked, as are films of Sb, Bi and compounds.", "properties": {"work of adhesion": {"bar": "missed, with an error in a change of 0.73 J/m² where at most 0.45 was allowed, and 73% of signs right where 80% were needed", "least_change_taken_as_resolved": "0.8 J/m²"}}, "failed": {"a work of adhesion's change between two substrates": "an error in a change of 0.68 J/m², against a bar of 0.45 and 0.60 for predicting no change"}}, "warnings": ["A barrier below about 1 eV may be no barrier at all, since r²SCAN's Fermi level stops near its own conduction edge, which lies up to 0.8 eV below HSE06's.", "There is no Hubbard U, and no spin unless the metal is a magnet, so electrons that pass to the oxide's cations are poorly described."], "work_of_adhesion_J_per_m2": 0.79, "work_to_part_J_per_m2": 0.79, "work_to_part_before_sides_relax_J_per_m2": 1.07, "work_to_part_by_PET_MAD_J_per_m2": 0.63, "given_back_as_sides_relax_J_per_m2": {"film": 0.12, "ceramic": 0.17}, "contact_angle_degrees": 45, "metal_surface_energy_J_per_m2": 0.46, "ceramic_surface_energy_mean_of_both_faces_J_per_m2": 1.06, "first_layer_above_highest_ceramic_atom_angstrom": 2.51, "first_layer_to_nearest_ceramic_atom": {"Cd–O": {"least_angstrom": 2.29, "mean_angstrom": 2.89, "film_atoms": 12, "film_atoms_near_the_least": 7, "near_means_within_angstrom": 0.35}, "Cd–Ce": {"least_angstrom": 3.44, "mean_angstrom": 3.79, "film_atoms": 12, "film_atoms_near_the_least": 6, "near_means_within_angstrom": 0.35}}, "in_the_top_angstrom_of_a_cell_of_the_bare_face": "1 O and 1 Ce", "area_angstrom2": 89.1, "film_principal_strains": [-0.0139, -0.0139], "angle_as_laid_between_film_shortest_in_plane_bond_and_face_shortest_repeat_degrees": 10.9, "k_mesh": [3, 3, 1], "electron_barrier_with_HSE06_edges_eV": 0.86, "ceramic_HSE06_gap_on_its_mesh_eV": 3.7, "barrier_range_over_the_middle_atoms_eV": 0.3, "barrier_definition": "The bulk's HSE06 conduction edge, lined up on the electrostatic potential at the slab's middle atoms, less the slab's r²SCAN+rVV10 Fermi level. The range is the span of those atoms' line-ups. That span is between single sites of a thin, relaxed slab, and isn't the mean's error. In 173 test designs the innermost atoms alone moved the mean by at most about 0.25 eV.", "bulk_HSE06_and_r2SCAN_edges_seconds_on_16_CPUs": 5, "structure_relaxed_by_PET_MAD": {"cell_angstrom": [[-1.917, 9.959, 0.0], [-7.666, -6.639, 0.0], [0.0, 0.0, 30.434]], "elements": ["O", "O", "O", "O", "O", "O", "O", "Ce", "Ce", "Ce", "Ce", "Ce", "Ce", "Ce", "O", "O", "O", "O", "O", "O", "O", "O", "O", "O", "O", "O", "O", "O", "Ce", "Ce", "Ce", "Ce", "Ce", "Ce", "Ce", "O", "O", "O", "O", "O", "O", "O", "O", "O", "O", "O", "O", "O", "O", "Ce", "Ce", "Ce", "Ce", "Ce", "Ce", "Ce", "O", "O", "O", "O", "O", "O", "O", "Cd", "Cd", "Cd", "Cd", "Cd", "Cd", "Cd", "Cd", "Cd", "Cd", "Cd", "Cd", "Cd", "Cd", "Cd", "Cd", "Cd", "Cd", "Cd", "Cd", "Cd", "Cd", "Cd", "Cd", "Cd", "Cd", "Cd", "Cd", "Cd", "Cd", "Cd", "Cd", "Cd", "Cd", "Cd", "Cd", "Cd", "Cd", "Cd", "Cd", "Cd", "Cd", "Cd", "Cd", "Cd", "Cd", "Cd", "Cd"], "positions_angstrom": [[-3.835, 2.213, 5.5], [-1.918, 5.532, 5.5], [-7.668, 2.213, 5.5], [-1.918, -1.107, 5.5], [-7.668, -4.427, 5.5], [-5.751, -1.107, 5.5], [-5.751, 5.532, 5.5], [-5.751, 1.107, 6.263], [-3.835, 4.426, 6.263], [-1.918, 7.746, 6.263], [-3.835, -2.213, 6.263], [-1.918, 1.107, 6.263], [-7.668, -2.213, 6.263], [-7.668, 4.426, 6.263], [-7.668, -0.0, 7.05], [-5.751, 3.319, 7.05], [-3.834, 6.639, 7.05], [-5.751, -3.32, 7.05], [-3.834, -0.0, 7.05], [-1.918, 3.319, 7.05], [-0.001, -0.0, 7.05], [-5.751, 1.106, 8.576], [-3.834, 4.426, 8.576], [-1.918, 7.745, 8.576], [-3.834, -2.214, 8.576], [-1.918, 1.106, 8.576], [-7.668, -2.214, 8.576], [-7.668, 4.426, 8.576], [-7.666, 0.0, 9.373], [-5.75, 3.32, 9.373], [-3.833, 6.639, 9.373], [-5.75, -3.32, 9.373], [-3.833, 0.0, 9.373], [-1.917, 3.32, 9.373], [0.0, 0.0, 9.373], [-3.84, 2.218, 10.218], [-1.932, 5.534, 10.207], [-7.658, 2.225, 10.217], [-1.915, -1.106, 10.241], [-7.656, -4.438, 10.206], [-5.742, -1.094, 10.202], [-5.744, 5.518, 10.219], [-7.685, 0.018, 11.742], [-5.746, 3.312, 11.83], [-3.868, 6.636, 11.814], [-5.725, -3.311, 11.746], [-3.822, 0.029, 11.809], [-1.912, 3.298, 11.749], [0.018, -0.022, 11.812], [-3.817, 2.222, 12.549], [-1.918, 5.531, 12.494], [-7.669, 2.206, 12.548], [-1.916, -1.1, 12.573], [-7.656, -4.421, 12.496], [-5.756, -1.097, 12.487], [-5.759, 5.533, 12.548], [-5.87, 1.056, 13.49], [-3.74, 4.342, 13.474], [-1.93, 7.667, 13.469], [-3.909, -2.154, 13.49], [-1.84, 1.136, 13.476], [-7.654, -2.201, 13.359], [-7.637, 4.534, 13.467], [-7.745, 5.348, 15.676], [-3.111, 11.528, 15.702], [-3.805, 8.863, 16.763], [-6.469, 8.08, 15.691], [-9.583, 7.709, 15.664], [-5.792, 11.021, 16.684], [-8.461, 10.554, 15.648], [-3.77, 16.859, 15.689], [-4.854, 13.971, 15.663], [-7.622, 13.286, 16.489], [-8.583, 2.788, 16.702], [-4.698, 6.051, 16.695], [-6.379, 6.695, 19.312], [-9.185, 6.125, 19.131], [-2.462, 9.965, 19.37], [-5.411, 9.399, 19.424], [-8.204, 8.857, 18.325], [-4.363, 12.191, 19.226], [-7.296, 11.589, 19.336], [-10.092, 10.954, 19.354], [-3.434, 14.933, 18.848], [-6.301, 14.376, 19.304], [-7.265, 3.892, 19.252], [-3.41, 7.175, 19.366], [-7.573, 5.527, 22.148], [-2.781, 11.614, 22.148], [-3.739, 8.847, 22.148], [-6.614, 8.294, 22.148], [-9.489, 7.74, 22.148], [-5.656, 11.06, 22.148], [-8.531, 10.507, 22.148], [-3.739, 16.593, 22.148], [-4.698, 13.827, 22.148], [-7.573, 13.273, 22.148], [-8.531, 2.761, 22.148], [-4.698, 6.081, 22.148], [-6.295, 6.634, 24.934], [-9.17, 6.081, 24.934], [-2.462, 9.954, 24.934], [-5.337, 9.4, 24.934], [-8.212, 8.847, 24.934], [-4.378, 12.167, 24.934], [-7.253, 11.614, 24.934], [-10.128, 11.06, 24.934], [-3.42, 14.933, 24.934], [-6.295, 14.38, 24.934], [-7.253, 3.868, 24.934], [-3.42, 7.187, 24.934]]}, "structure_relaxed_by_DFT": {"cell_angstrom": [[-1.917, 9.959, 0.0], [-7.666, -6.639, 0.0], [0.0, 0.0, 30.434]], "elements": ["O", "O", "O", "O", "O", "O", "O", "Ce", "Ce", "Ce", "Ce", "Ce", "Ce", "Ce", "O", "O", "O", "O", "O", "O", "O", "O", "O", "O", "O", "O", "O", "O", "Ce", "Ce", "Ce", "Ce", "Ce", "Ce", "Ce", "O", "O", "O", "O", "O", "O", "O", "O", "O", "O", "O", "O", "O", "O", "Ce", "Ce", "Ce", "Ce", "Ce", "Ce", "Ce", "O", "O", "O", "O", "O", "O", "O", "Cd", "Cd", "Cd", "Cd", "Cd", "Cd", "Cd", "Cd", "Cd", "Cd", "Cd", "Cd", "Cd", "Cd", "Cd", "Cd", "Cd", "Cd", "Cd", "Cd", "Cd", "Cd", "Cd", "Cd", "Cd", "Cd", "Cd", "Cd", "Cd", "Cd", "Cd", "Cd", "Cd", "Cd", "Cd", "Cd", "Cd", "Cd", "Cd", "Cd", "Cd", "Cd", "Cd", "Cd", "Cd", "Cd", "Cd", "Cd"], "positions_angstrom": [[-3.835, 2.213, 5.5], [-1.918, 5.532, 5.5], [-7.668, 2.213, 5.5], [-1.918, -1.107, 5.5], [-7.668, -4.427, 5.5], [-5.751, -1.107, 5.5], [-5.751, 5.532, 5.5], [-5.751, 1.107, 6.263], [-3.835, 4.426, 6.263], [-1.918, 7.746, 6.263], [-3.835, -2.213, 6.263], [-1.918, 1.107, 6.263], [-7.668, -2.213, 6.263], [-7.668, 4.426, 6.263], [-7.668, -0.0, 7.05], [-5.751, 3.319, 7.05], [-3.834, 6.639, 7.05], [-5.751, -3.32, 7.05], [-3.834, -0.0, 7.05], [-1.918, 3.319, 7.05], [-0.001, -0.0, 7.05], [-5.751, 1.106, 8.576], [-3.834, 4.426, 8.576], [-1.918, 7.745, 8.576], [-3.834, -2.214, 8.576], [-1.918, 1.106, 8.576], [-7.668, -2.214, 8.576], [-7.668, 4.426, 8.576], [-7.666, 0.0, 9.373], [-5.75, 3.32, 9.373], [-3.833, 6.639, 9.373], [-5.75, -3.32, 9.373], [-3.833, 0.0, 9.373], [-1.917, 3.32, 9.373], [0.0, 0.0, 9.373], [-3.845, 2.212, 10.202], [-1.928, 5.531, 10.192], [-7.661, 2.223, 10.203], [-1.916, -1.108, 10.224], [-7.661, -4.436, 10.192], [-5.744, -1.098, 10.193], [-5.743, 5.522, 10.202], [-7.68, 0.019, 11.725], [-5.746, 3.318, 11.787], [-3.857, 6.632, 11.777], [-5.723, -3.32, 11.726], [-3.822, 0.024, 11.777], [-1.924, 3.295, 11.725], [0.018, -0.02, 11.776], [-3.824, 2.212, 12.498], [-1.923, 5.521, 12.453], [-7.666, 2.203, 12.497], [-1.914, -1.106, 12.53], [-7.653, -4.43, 12.453], [-5.753, -1.101, 12.458], [-5.751, 5.534, 12.495], [-5.825, 1.081, 13.419], [-3.767, 4.365, 13.423], [-1.935, 7.681, 13.421], [-3.875, -2.162, 13.42], [-1.845, 1.12, 13.425], [-7.664, -2.213, 13.273], [-7.64, 4.503, 13.418], [-7.679, 5.443, 15.598], [-2.992, 11.574, 15.658], [-3.806, 8.852, 16.452], [-6.561, 8.205, 15.649], [-9.569, 7.757, 15.562], [-5.736, 11.058, 16.346], [-8.484, 10.54, 15.619], [-3.778, 16.759, 15.651], [-4.857, 13.919, 15.617], [-7.644, 13.277, 16.384], [-8.599, 2.804, 16.348], [-4.762, 6.076, 16.35], [-6.368, 6.646, 19.008], [-9.216, 6.097, 18.942], [-2.508, 9.977, 19.044], [-5.408, 9.389, 19.066], [-8.264, 8.841, 18.663], [-4.396, 12.19, 18.926], [-7.317, 11.591, 19.024], [-10.169, 11.024, 18.985], [-3.456, 14.931, 18.922], [-6.306, 14.373, 18.976], [-7.309, 3.893, 18.979], [-3.44, 7.166, 19.022], [-7.613, 5.527, 21.776], [-2.822, 11.614, 21.776], [-3.78, 8.847, 21.776], [-6.655, 8.294, 21.776], [-9.53, 7.74, 21.776], [-5.696, 11.06, 21.776], [-8.571, 10.507, 21.776], [-3.78, 16.593, 21.776], [-4.738, 13.827, 21.776], [-7.613, 13.273, 21.776], [-8.571, 2.761, 21.776], [-4.738, 6.081, 21.776], [-6.335, 6.634, 24.561], [-9.21, 6.081, 24.561], [-2.502, 9.954, 24.561], [-5.377, 9.4, 24.561], [-8.252, 8.847, 24.561], [-4.419, 12.167, 24.561], [-7.294, 11.614, 24.561], [-10.169, 11.06, 24.561], [-3.46, 14.933, 24.561], [-6.335, 14.38, 24.561], [-7.294, 3.868, 24.561], [-3.46, 7.187, 24.561]]}, "run_times": ["search of a film's placings with PET-MAD (111 atoms): 112 s on 16 vCPUs (AMD EPYC).", "r²SCAN+rVV10 relaxation of a slab, 3 runs (63 to 111 atoms): 389 to 3,247 s each on 16 vCPUs (AMD EPYC).", "r²SCAN+rVV10 relaxation of a slab, 2 runs (48 atoms): 112 to 232 s each on 16 vCPUs (AMD EPYC).", "r²SCAN+rVV10 levels of a slab (111 atoms): 623 s on 16 vCPUs (AMD EPYC)."]}